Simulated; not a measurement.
{"title": "Si dissolved in Mo₂C", "series": ["Guests in Mo₂C, between the sites", "Guests in Mo₂C, on the C site", "Guests in Mo₂C, on the Mo site", "Si in conducting carbides, between the sites", "Si in conducting carbides, on a metal's site", "Si in conducting carbides, on a non-metal's site"], "method": "Plane-wave PAW DFT in our DFT code, in a neutral periodic cell of the ideal crystal, of fixed size, at 0 K, with no zero-point energy or spin–orbit coupling. The learned potential PET-OMat-S 1.0 proposed starting structures, and gives none of the values. r²SCAN relaxed them with quicker settings: a 2×2×2 k-mesh, a smearing of 0.2 eV, coarser grids, larger cores for a host's late metals, and plane waves that fade out around 390 eV. r²SCAN's energies are single points at those structures, on a 6×6×5 mesh (interpolated from a coarser one) with that cutoff at 450 eV and a search for lower electronic and magnetic states, and are extrapolated from a smearing of 0.1 eV to none. PBEsol, RPBE and optB86b-vdW gave single points on the coarse mesh, with spin only where r²SCAN has moments and with those structures stretched to each one's own lattice, and take r²SCAN's correction for the mesh.", "definitions": "A solution energy is that of putting one guest atom in the crystal, and is positive where that costs energy. The guest comes from diamond-cubic Si. A removed host atom goes to a reservoir at either of two limits. Each is where the host meets that pure element (body-centred cubic Mo; diamond) or, if that comes first, where the other element's vacancies cost nothing. Each method has its own limits, which are named as in r²SCAN. These are outer bounds, which ignore antisites, the host's other compounds and any that the guest would form. A relaxation volume is by how much the defect would swell the crystal at a fixed shape (which the bulk modulus also assumes), from the cell's pressure. The strain energy is roughly what that swelling would take off the solution energy, and hasn't been taken off. A route's highest saddle includes the making of any vacancy, and so is its activation energy in equilibrium, along its easiest direction. Routes and sites that aren't listed aren't compared, and may be lower.", "known_errors": "These solution energies haven't been checked against measurements. Interstitials' barriers in compounds haven't been checked against measurements. In compounds, activation energies were on average 51% off the measured ones, and 9 of 10 were too high. That misses our mark for the values. In tests, a final mesh 1.6 times as dense moved 9 solution energies by 0.03 eV on average (0.9% of their size, and 0.06 eV at most). Cells of twice the size moved 15 solution energies by 0.05 eV on average (1.4% of their size, and 0.19 eV at most). VASP in our DFT code's place moved 9 solution energies by 0.01 eV on average (0.3% of their size, and 0.03 eV at most).", "host": {"name": "Mo₂C", "structure": "anti-α-PbO₂ type", "space_group": "Pbcn (60)", "r²SCAN lattice constants, Å": [4.725, 6.052, 5.209], "r²SCAN bulk modulus, GPa": 308, "supercell": "144 sites, at least 12.05 Å from their images", "formation energy, eV per atom": {"r²SCAN": -0.17, "PBEsol": -0.2, "RPBE": -0.18, "optB86b-vdW": -0.19}, "r²SCAN mean Bader charges, e": {"Mo": 0.8, "C": -1.61}, "r²SCAN chemical potentials, in eV from the pure elements'": {"Mo-rich": {"Mo": 0.0, "C": -0.51}, "C-rich": {"Mo": -0.25, "C": 0.0}}}, "sites": {"on the Mo site": {"solution energy, eV": {"against pure Mo": {"r²SCAN": 1.98, "PBEsol": 1.76, "RPBE": 1.93, "optB86b-vdW": 1.9}, "Mo-rich": {"r²SCAN": 1.98, "PBEsol": 1.76, "RPBE": 1.93, "optB86b-vdW": 1.9}, "C-rich": {"r²SCAN": 1.72, "PBEsol": 1.45, "RPBE": 1.65, "optB86b-vdW": 1.62}}, "agreement": "r²SCAN, PBEsol, RPBE and optB86b-vdW put its value against pure Mo from 1.76 to 1.98 eV, a spread of 11% of r²SCAN's value.", "in r²SCAN": {"guest's nearest atoms' distances, Å": {"C": [2.0, 2.01, 2.12], "Mo": [2.56]}, "guest's Bader charge, e": 1.41, "guest's Bader volume, Å³": 9.3, "guest's moment, μB": 0.0, "relaxation volume, Å³": -3.3, "those distances in the perfect crystal, Å": {"C": [2.1, 2.1, 2.13]}, "guest's distance from the site, Å": 0.31, "largest move of a host atom, Å": 0.17, "strain energy of the fixed cell, eV": 0.01, "atoms around the guest (x y z from it, Å)": "C -1.32 1.18 -0.93; C -1.26 -0.28 1.54; C 0.86 -1.71 -0.92; Mo 2.11 1.24 0.76; Mo 2.09 -0.22 -1.83; Mo -0.18 1.23 2.52; Mo -0.23 2.80 -0.06; Mo 2.13 -1.76 0.74; Mo -2.56 1.24 0.78; Mo -0.18 1.24 -2.69; Mo -2.51 -1.77 0.75; Mo -0.24 -1.82 2.60; Mo -2.61 -0.20 -1.85; Mo -0.23 -1.81 -2.69; Mo -0.22 -3.29 -0.07; C 0.98 2.81 1.66"}}, "on the C site": {"solution energy, eV": {"against pure C": {"r²SCAN": 3.18, "PBEsol": 3.24, "RPBE": 3.1, "optB86b-vdW": 3.22}, "Mo-rich": {"r²SCAN": 2.67, "PBEsol": 2.64, "RPBE": 2.55, "optB86b-vdW": 2.66}, "C-rich": {"r²SCAN": 3.18, "PBEsol": 3.24, "RPBE": 3.1, "optB86b-vdW": 3.22}}, "agreement": "r²SCAN, PBEsol, RPBE and optB86b-vdW put its value against pure C from 3.10 to 3.24 eV, a spread of 4% of r²SCAN's value.", "in r²SCAN": {"guest's nearest atoms' distances, Å": {"Mo": [2.3, 2.3, 2.31, 2.31, 2.31, 2.31]}, "guest's Bader charge, e": -0.25, "guest's Bader volume, Å³": 12.5, "guest's moment, μB": 0.0, "relaxation volume, Å³": 11.8, "those distances in the perfect crystal, Å": {"Mo": [2.1, 2.1, 2.1, 2.1, 2.13, 2.13]}, "guest's distance from the site, Å": 0.01, "largest move of a host atom, Å": 0.23, "strain energy of the fixed cell, eV": 0.07, "atoms around the guest (x y z from it, Å)": "Mo 1.34 1.55 -1.05; Mo -1.34 1.55 1.05; Mo -1.32 0.09 -1.89; Mo 1.32 0.09 1.89; Mo 1.20 -1.71 -0.99; Mo -1.20 -1.71 1.00; C 0.01 1.51 -2.66; C -0.01 1.51 2.66"}}, "added, as an interstitial": {"solution energy, eV": {"r²SCAN": 3.59, "PBEsol": 3.49, "RPBE": 3.55, "optB86b-vdW": 3.51}, "agreement": "r²SCAN, PBEsol, RPBE and optB86b-vdW put it from 3.49 to 3.59 eV, a spread of 3% of r²SCAN's value.", "in r²SCAN": {"form": "The guest lies off the sites, 1.96 Å from the nearest.", "guest's nearest atoms' distances, Å": {"C": [2.02], "Mo": [2.29, 2.31, 2.35, 2.35, 2.37, 2.39]}, "guest's Bader charge, e": 0.46, "guest's Bader volume, Å³": 10.0, "guest's moment, μB": 0.0, "relaxation volume, Å³": 13.7, "atoms around the guest (x y z from it, Å)": "C -2.02 -0.01 -0.02; Mo -1.09 1.80 0.91; Mo -1.07 -0.11 -2.04; Mo -1.11 -1.80 1.02; Mo 1.49 -0.09 1.82; Mo 1.48 1.62 -0.89; Mo 1.48 -1.63 -0.94; C 2.64 0.00 -0.02; C 0.20 -1.58 2.63; C 0.22 -3.07 -0.02; C 0.26 -1.58 -2.68; C 0.25 3.12 -0.03", "strain energy of the fixed cell, eV": 0.1}}}, "compared": {"Mo-rich": {"lowest of these sites": {"r²SCAN": "Mo site", "PBEsol": "Mo site", "RPBE": "Mo site", "optB86b-vdW": "Mo site"}, "each route's highest saddle over the guest on its lowest site, eV": {"as an interstitial": {"r²SCAN": 3.15, "PBEsol": 3.22, "RPBE": 3.07, "optB86b-vdW": 3.08}, "by Mo vacancies": {"r²SCAN": 4.69, "PBEsol": 5.27, "RPBE": 4.57, "optB86b-vdW": 5.01}}, "lowest of these routes": {"r²SCAN": "as an interstitial", "PBEsol": "as an interstitial", "RPBE": "as an interstitial", "optB86b-vdW": "as an interstitial"}}, "C-rich": {"lowest of these sites": {"r²SCAN": "Mo site", "PBEsol": "Mo site", "RPBE": "Mo site", "optB86b-vdW": "Mo site"}, "each route's highest saddle over the guest on its lowest site, eV": {"as an interstitial": {"r²SCAN": 3.4, "PBEsol": 3.52, "RPBE": 3.34, "optB86b-vdW": 3.36}, "by Mo vacancies": {"r²SCAN": 4.44, "PBEsol": 4.97, "RPBE": 4.29, "optB86b-vdW": 4.73}}, "lowest of these routes": {"r²SCAN": "as an interstitial", "PBEsol": "as an interstitial", "RPBE": "as an interstitial", "optB86b-vdW": "as an interstitial"}}}, "run_times": ["r²SCAN relaxation of the perfect supercell, in our DFT code (144 atoms): 133 s on 16 vCPUs (AMD EPYC).", "r²SCAN single points at the full cutoff, on the fine mesh with a search for lower electronic states, and on the coarse mesh, in our DFT code, 8 runs (144 to 145 atoms): 464 to 1,337 s each on 32 vCPUs (AMD EPYC, Intel Xeon).", "single points in PBEsol, RPBE, optB86b-vdW, in our DFT code, 4 runs (144 to 145 atoms): 309 to 1,508 s each on 8 vCPUs (AMD EPYC, Intel Xeon).", "relaxations of a reference crystal or molecule in each functional, in our DFT code, 8 runs (1 to 12 atoms): 5 to 66 s each on 8 vCPUs (AMD EPYC, Intel Xeon).", "a search for single sites' forms with the learned potential PET-OMat-S 1.0, which only proposes structures, 2 runs (144 atoms): 54 to 121 s each on 4 vCPUs (AMD EPYC).", "r²SCAN relaxations of one site, in our DFT code, 2 runs (144 atoms): 140 to 148 s each on 8 vCPUs (AMD EPYC, Intel Xeon).", "a search for forms and paths with the learned potential PET-OMat-S 1.0, which only proposes structures (145 atoms): 1,223 s on 8 vCPUs (AMD EPYC).", "a stretch of the search for the lowest path, which is many r²SCAN relaxations and elastic bands, in our DFT code, 10 runs (145 atoms): 2,061 to 8,082 s each on 16 vCPUs (AMD EPYC, Intel Xeon).", "single points in HSE06, in our DFT code (145 atoms): 69 s on one H100."]}